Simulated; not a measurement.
{"formula": "Ca2RhIrZn", "space_group": "Imm2", "property": "plasma frequency and Fermi velocity", "method": {"name": "r²SCAN", "program": "The DFT code and BoltzTraP2 26.3.1", "known_error": "In our tests on 28 metals, its plasma frequencies missed the measured ones by 13% in the median and were mostly too high, most of all in the magnets Fe and FeSn, at 1.7 and 2.6 times the measured."}, "notes": ["BoltzTraP2 interpolated the bands from 313 irreducible k-points. The sums over the Fermi surface are at 300 K, without spin–orbit coupling. The plasma frequency is Drude's, unscreened. All electrons are taken to have one mean free path λ, which isn't calculated. Correlations that make electrons heavier are left out.", "These are the figures of the magnetic order that is given, and can change much with that order.", "The remaining notes are on the crystal's structure and ground state.", "The magnetic orders were compared without spin–orbit coupling, which is strong on Rh, and can change which is lowest."], "caution": "The crystal's structure or ground state is in some doubt; see the notes after the results.", "values": {"plasma_frequency_eV": 4.13, "rms_fermi_velocity_1e5_m_per_s": 5.32, "resistivity_times_mean_free_path_1e-16_ohm_m2": 16.7, "lowest_plasma_frequency_eV": 2.69, "highest_plasma_frequency_eV": 5.37, "resistivity_times_mean_free_path_along_best_axis_1e-16_ohm_m2": 10.4, "resistivity_times_mean_free_path_along_worst_axis_1e-16_ohm_m2": 36.1, "spin_polarisation_of_current_percent": -4}, "structure": {"cell": {"a": 4.246, "b": 8.829, "c": 5.417}, "sites": [["Ca", "4d", 0, 0.3014, 0], ["Rh", "2a", 0, 0, 0.2654], ["Ir", "2a", 0, 0, 0.7375], ["Zn", "2b", 0, 0.5, 0.4977]], "relaxed_in": "r²SCAN", "starting_structure": "a calculated one from the Open Quantum Materials Database"}, "ground_state": {"method": "r²SCAN", "program": "dft", "energy_above_hull_meV_per_atom": 24, "magnetic_order": "ferromagnetic", "kind_of_order_is_decided_in_this_method": false}, "notes_on_the_results": {"notes": ["The plasma frequency is 5.37 eV along c, 3.89 along a and 2.69 along b, with a root mean square of 4.13.", "The resistivity times λ is 10.4 × 10⁻¹⁶ Ω m² along c, 17.9 along a and 36.1 along b, with a harmonic mean of 16.7.", "The mean plasma frequency is 2.86 eV for the majority spin and 2.98 eV for the minority spin, which add in squares. In these sums the two spins have 0.18 and 0.29 states per eV and atom, with root-mean-square velocities of 5.99 and 4.87 × 10⁵ m/s. With one relaxation time, the current's spin polarisation is 4%, in favour of the minority spin.", "The remaining notes are on the crystal's structure and ground state.", "The magnetic order is undecided, since the lowest states are too close to rank with confidence. DFT often gives a metal weak moments that the real one lacks, so this one's may not be real.", "Spin–orbit coupling takes the ground state's density of states at the Fermi level from 0.47 to 0.60 per eV per atom.", "Spin–orbit coupling takes the ground state's largest spin moment from 0.31 to 0.11 μB."]}, "run_times": {"this_property": ["r²SCAN single point with band energies, 3 runs (5 atoms, 864 k-points, spin-polarised): from 17 s (bands at 130 k-points) to 26 s (bands at 320 k-points) on 16 vCPUs (AMD EPYC), summing to 64 s.", "BoltzTraP2, band interpolation and Boltzmann transport, 2 runs (5 atoms, 10 bands): 9 s (313 irreducible k-points) and 10 s (130 irreducible k-points) on 4 vCPUs (AMD EPYC).", "Together these used 18 vCPU-minutes."]}}